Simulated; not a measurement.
{"series": "The residual resistivity of amorphous Ta–Si–C with about 25 at.% C", "what_changes": "the share of Si, in place of Ta", "about": "These values are gathered from the members' own records, and the series may have further members that aren't given here. A pair of members is compared in the methods that have both. The methods disagree on it if two put it in opposite orders, each by more than any stated margin, and it's otherwise too close to tell if one is within that margin. Signs are counted likewise. A percentage is null where the mean size is within the margin. Agreement between methods doesn't show that they're right.", "quantities": [{"quantity": "the residual resistivity, in µΩ·cm", "methods_and_checks": ["The Kubo–Greenwood formula on plane-wave DFT in VASP, with our own extrapolation from an added scattering rate η to none, in three glasses of about 140 atoms that a learned potential quenched, with their atoms at rest after relaxations by a learned potential and then PBEsol. The cells' scatter leaves a value unsure by several per cent or more, in all the methods alike, so close members' order is unsure. We haven't tested the size of the glass's cell, or the speed of its quench. This method missed its lab check on glasses. r²SCAN (or PBEsol, for one with moments) was off by a factor of 1.5 on average, where our limit for passing is 1.35, against the measured resistivities of 14 amorphous alloys of transition metals with Si, Al or N. It was too low for 12 of them, and sevenfold too low for the richest in Si. It also put two of Ti with Si in the wrong order, among three pairs that differ only in composition. All were of two elements, only one had N, and none had Cu, Ru, Rh, Ir, B, C, O or two transition metals."], "members": [{"member": "15.0 at.% Si", "note": "Up to 2 of a cell's light atoms ended within 1.6 Å of another, and so are bonded to each other.", "r²SCAN": 187.0, "PBEsol": 178.0, "LDA": 176.0}, {"member": "30.0 at.% Si", "note": "Up to 4 of a cell's light atoms ended within 1.6 Å of another, and so are bonded to each other.", "r²SCAN": 191.0, "PBEsol": 185.0, "LDA": 185.0}, {"member": "45.0 at.% Si", "note": "In our lab check, glasses with 65% of Si or more came out too low, by up to sevenfold. Up to 12 of a cell's light atoms ended within 1.6 Å of another, and so are bonded to each other. A relaxation stopped early, with forces of up to 0.15 eV/Å and pressures of up to 0.1 GPa.", "r²SCAN": 208.0, "PBEsol": 196.0, "LDA": 197.0}], "agreement": {"margin": 10.0, "all methods": {"on_each_member's_sign": {"agree": 3, "disagree": 0}, "on_each_pair's_order": {"agree": 2, "disagree": 0, "too_close_to_tell": 1}}, "PBEsol against r²SCAN": {"on_each_member's_sign": {"agree": 3, "disagree": 0}, "on_each_pair's_order": {"agree": 2, "disagree": 0, "too_close_to_tell": 1}, "mean_difference": -9.0, "mean_absolute_difference_as_percent_of_the_mean_size": 4.6, "mean_absolute_difference_in_changes_between_members_as_percent_of_their_mean_size": 28.6}, "LDA against r²SCAN": {"on_each_member's_sign": {"agree": 3, "disagree": 0}, "on_each_pair's_order": {"agree": 2, "disagree": 0, "too_close_to_tell": 1}, "mean_difference": -9.33, "mean_absolute_difference_as_percent_of_the_mean_size": 4.8, "mean_absolute_difference_in_changes_between_members_as_percent_of_their_mean_size": 23.8}}}]}